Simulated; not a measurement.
{"formula": "RbH2PO3", "space_group": "P2_1/c", "property": "orbital make-up of the electronic states", "method": {"name": "r²SCAN, with Löwdin's projections of the states", "program": "our DFT code", "known_error": "In our tests on 61 crystals, our DFT code and VASP agreed within 0.05 eV on a centre and 1 point on a share nine times in ten, but another choice of orbitals often changes a share by 10 to 60% of itself, and typically moves a centre by 0.1 eV, or by 0.3 for an early metal's d and 0.7 for a metal's p."}, "notes": ["Our DFT code projects the states on free atoms' orbitals, made orthogonal by Löwdin's method, and our own script averages over energy, so counts and shares are approximate.", "A shell's centre is the mean energy of the middle 80% of its filled states, over all its element's atoms, and its marks are the means around their 10% and 90% points. Its count includes its share of the bonds, so a formally empty shell has one too.", "What a shell has below the lowest energy that is counted, as in the 2s bands of N, O and F, is left out, so its count can be short.", "Energies are from the valence-band top, and states are counted down to −12 eV, or −17 for Rb 4p. A shell may have gaps between its marks, so its centre is a mean and needn't be a level. Weight in a distant band can pull a mark far out, and the centre too.", "The shares of the highest filled and the lowest empty state are means over any states that are degenerate with them. Those within 0.3 eV can differ, since a flatter band nearby can outweigh that state.", "These states are calculated without spin–orbit coupling, which would split Rb 4p.", "The remaining notes are on the crystal's structure and ground state.", "The gap in r²SCAN is typically 20 to 30% too narrow, by our tests."], "caution": "Some of these results are doubtful; see the notes after them.", "values": {"filled_shells": {"Rb 4p": {"electrons_per_atom": 6.0, "centre_eV": -7.89, "lower_mark_eV": -8.1, "upper_mark_eV": -7.6}, "H 1s": {"electrons_per_atom": 0.7, "centre_eV": -4.34, "lower_mark_eV": -8.7, "upper_mark_eV": -0.3}, "P 3p": {"electrons_per_atom": 1.5, "centre_eV": -4.75, "lower_mark_eV": -7.3, "upper_mark_eV": -2.3}, "O 2p": {"electrons_per_atom": 5.1, "centre_eV": -2.04, "lower_mark_eV": -6.3, "upper_mark_eV": -0.2}}, "shares_within_0.3_eV_of_the_valence_band_top_percent": {"O 2p": 91, "H 1s": 4, "P 3p": 1, "the rest": 3}, "shares_within_0.3_eV_of_the_conduction_band_bottom_percent": {"P 3p": 8, "H 1s": 8, "O 2p": 7, "the rest": 77}, "shares_of_the_highest_filled_state_percent": {"O 2p": 88, "H 1s": 8, "P 3p": 1, "the rest": 4}, "shares_of_the_lowest_empty_state_percent": {"P 3p": 8, "H 1s": 6, "O 2p": 6, "the rest": 80}}, "structure": {"cell": {"a": 7.547, "b": 8.695, "c": 12.535, "beta": 102.59}, "sites": [["Rb", "4e", 0.0531, 0.0192, 0.2305], ["Rb", "4e", 0.3992, 0.2408, 0.4875], ["H", "4e", 0.1945, 0.5906, 0.0187], ["H", "4e", 0.2676, 0.5916, 0.5487], ["H", "4e", 0.2357, 0.1505, 0.6931], ["H", "4e", 0.3704, 0.6384, 0.2444], ["P", "4e", 0.0719, 0.715, 0.0027], ["P", "4e", 0.4738, 0.5022, 0.2529], ["O", "4e", -0.0008, 0.7368, 0.1036], ["O", "4e", 0.062, 0.1891, 0.604], ["O", "4e", 0.1943, 0.6436, 0.4815], ["O", "4e", 0.3297, 0.1291, 0.7612], ["O", "4e", 0.395, 0.0052, 0.1374], ["O", "4e", 0.4497, 0.5149, 0.847]], "relaxed_in": "r²SCAN", "starting_structure": "a measured one from the Crystallography Open Database"}, "ground_state": {"method": "r²SCAN", "program": "our DFT code", "energy_above_hull_meV_per_atom": 4, "magnetic_order": "none"}, "notes_on_the_results": {"notes": ["The highest energy at which Rb 4p holds most of the states is −7.69 eV, with no empty range between that and the next filled states.", "The rest of the states lies in shells that aren't named, such as most elements' outer s, or in no orbital, as between the atoms. At the conduction-band bottom it is so large that the named shells are a poor description. Most metals' empty p shells aren't projected on, so their neighbours' counts and shares take in part of that weight."]}, "run_times": {"this_property": ["Our DFT code, r²SCAN single point with density of states (56 atoms, 36 k-points, 280-point k-mesh for the density of states): 2.1 min on 16 vCPUs (AMD EPYC)."]}}